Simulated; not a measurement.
{"fragment": "MoCp(CO)2(NO)", "formula": "MoC7H5NO3", "covered_by": "(Cp)*, 3 in the cell, or 1.7 a nm²", "abbreviations": {"Cp": "cyclopentadienyl, C5H5"}, "face": "Mo(110)", "about": "Part of a network of reactions for the thermal atomic layer deposition of Mo on itself. The slab was cut from the crystal at rev-vdW-DF2's lattice (a = 3.149 Å), and is 6.7 Å thick, with its lowest 50% of atoms held. In rev-vdW-DF2's tests of this slab with Cl, CO and an adatom, a finer k-mesh than the energies' moved an energy of adsorption by up to 0.03 eV (1.5%), a wider cell (where the site was the same) by 0.02 eV (0.8%), and more held layers by 0.02 eV (0.9%), where the percentages are of those energies' mean size. ", "method": "Plane-wave PAW DFT in our DFT code. rev-vdW-DF2 made the structures and vibrations, from starts that learned potentials proposed, and r²SCAN+rVV10, optB88-vdW and RPBE are single points on those structures. optB88-vdW is close kin to rev-vdW-DF2, so their agreement shows little. RPBE has no dispersion, so it binds large fragments too weakly, to the slab and to each other. A star marks what is adsorbed. Energies are electronic, with no zero-point energy unless they say so. PET-MAD ran with D3 dispersion. The slab is Mo100, with its lowest 50 atoms held, in a cell of 1.75 nm² by 25 Å, with a dipole correction. Its k-mesh is 2×2 shifted for structures and 3×3 for energies, which are extrapolated from a Gaussian smearing of 0.2 eV. Each energy had a search for lower electronic states. rev-vdW-DF2's also tested for a magnet, and the other methods have spin only where it found one. In a bond or a structure the slab's atoms are marked (s) and the layer's (l), and z is from the slab's highest atom under the layer alone. Atoms count as bonded within 1.22 times the sum of their covalent radii plus 0.1 Å, and hollows of different stacking aren't told apart. Wavenumbers are with the slab held still, so by the reduced mass the stretch of a bond to one of its atoms is too low, by up to about half where that atom is much the lighter. The layer is held still too, so the stretch of a heavy atom's bond to one of its light atoms can be several times too low. The layer's copies are spectators, and whatever the equation names is added to them. Every structure has that same count, which stay whole on the slab but are arranged anew, and its energy is taken against the layer alone, as its own search arranged it, which needn't be the lowest way. What is added can squeeze the spectators into the rest of a small cell, which can cost more than on a wide face at this coverage. Only a metal atom that is added, bare or in a complex, may bond to spectators, and not if one of its ligands is their like. Any other bond to one counts as another species, and so as another step. Whether such a layer would form, or last at a process's temperature, isn't tested here.", "the_layer_alone_in_rev-vdW-DF2": {"copies_by_their_bonds": {"C to 1 Mo; C to 2 Mo (×4)": 3}}, "known_errors": ["Against 9 binding energies of H, O and small molecules on Ru, Rh and Ir, derived from measurements, the mean absolute error was 0.33 eV (29% of the mean size) in rev-vdW-DF2, 0.49 (43%) in r²SCAN+rVV10, 0.33 (29%) in optB88-vdW and 0.29 (25%) in RPBE. In rev-vdW-DF2, all of them were too strong. RPBE's error is mostly that of NH₃ and two alkanes, which it binds too weakly or not at all. In rev-vdW-DF2, 7 differences between them of over 0.2 eV (0.61 on average) were 25% off, and 100% had the right sign. So rev-vdW-DF2 missed our pass mark (0.2 eV and 25%, with differences under 50% off and 85% right in sign). Trends between faces are barely tested. No measured case had a halogen, a precursor or a large ligand, or was on Mo or a compound.", "In all 26 whole reactions that were checked against tabulated enthalpies (of metal halides, carbonyls and RuO₄), all four methods put the way from the gaseous precursor to the film too far uphill, by a mean 1.6 to 1.9 eV a molecule (47% to 57% of the mean size). Their spread doesn't show this error, and how it's shared among the steps is unknown.", "That check is of clean faces. Among spectators only two values were checked, water's binding among O on Ru and CO's barrier to burning among O on Rh (with 0.44 of a layer, against the measured 0.5), and the mean absolute error was 0.18 eV (20% of the mean size) in rev-vdW-DF2, 0.33 (37%) in r²SCAN+rVV10, 0.18 (21%) in optB88-vdW and 0.27 (30%) in RPBE. These are too few for a pass.", "A lower arrangement may exist. A fragment that is no step's reactant has seldom had such a start.", "Of 161 random states and tops on covered faces, a search twice as long from another seed found one lower by over 0.1 eV for 29 (18%), by 1.12 eV at most, and only a higher one for 25. It found one for 1 of the 2 that had none.", "In 14 random cases with no spin in the narrower cells, VASP's r²SCAN+rVV10 gave the saddles' heights over their two ends within 0.008 eV of this program's on average (1.0% of their mean size), and 0.04 eV at worst."], "search": "The learned potential PET-MAD relaxed 56 starts, and then 32 changes to the lowest. The starts brought the free molecule down onto the layer or into a hole in it, or took its poses from the clean face, so a lower form may lie behind a barrier. Some were set aside, as it broke up (10 starts). Another learned potential relaxed the lowest again. DFT relaxed 4 of the proposed structures.", "reaction": "MoCp(CO)2(NO)(g) → MoCp(CO)2(NO)*", "its_energy_eV": {"covered": {"rev-vdW-DF2": -6.3, "r²SCAN+rVV10": -6.96, "optB88-vdW": -6.17, "RPBE": -3.28, "range": "3.68 eV, 65% of their mean size (0.79 eV without RPBE)", "signs": "agree"}}, "entrance": "PET-MAD pressed the molecule through the layer onto the slab and lifted it off in several ways, and DFT relaxed only the highest point of the lowest one or two, with the height of its centre held and springs that keep its bonds from stretching far, which can raise it. A point whose layer then moved by over 0.8 Å is passed over, so the easiest way in may be lower. It lay 4.5 Å from the slab, and at -0.31 eV against the free molecule in rev-vdW-DF2. So no clear barrier over the gas was seen, but the potential may hide one further in.", "in_rev-vdW-DF2": {"bonded": "Mo to 3 Mo; C to 3 Mo (×2); O to 2 Mo (×2); O to 1 Mo; N to 3 Mo", "bonds_to_the_slab_Å": {"Mo1–Mo(s)": [2.8, 2.93, 2.95], "C12–Mo(s)": [2.22, 2.24, 2.32], "O13–Mo(s)": [2.14, 2.33], "C14–Mo(s)": [2.19, 2.38, 2.39], "O15–Mo(s)": [2.15], "N16–Mo(s)": [2.08, 2.21, 2.24], "O17–Mo(s)": [2.09, 2.27]}, "own_bonds_Å": {"Mo1–C2": 2.35, "Mo1–C4": 2.34, "C2–C4": 1.43, "Mo1–C6": 2.35, "C4–C6": 1.43, "Mo1–C8": 2.36, "C6–C8": 1.43, "Mo1–C10": 2.35, "C2–C10": 1.43, "C8–C10": 1.43, "Mo1–C12": 2.01, "C12–O13": 1.36, "Mo1–C14": 2.02, "C14–O15": 1.3, "Mo1–N16": 2.01, "N16–O17": 1.49}, "bader_charge_e": -3.04, "bader_charges_e": {"Mo1": 1.37, "C2": -0.13, "C4": -0.12, "C6": -0.13, "C8": -0.13, "C10": -0.12, "C12": -0.28, "O13": -1.09, "C14": -0.11, "O15": -1.11, "N16": -0.84, "O17": -0.72}, "work_function_eV": {"the_layer_alone": 3.71, "with_it": 3.62}, "wavenumbers_cm-1": "51 65 70 130 137 146 194 204 231 299 306 312 327 335 348 355 362 388 422 455 466 528 540 592 597 608 678 790 798 818 822 824 889 890 997 999 1044 1050 1059 1109 1237 1244 1345 1347 1413 1413 3131 3133 3146 3147 3156", "to_the_nearest_spectators_Å": ["O15–H(l) 2.31", "O15–H(l) 2.48", "Mo1–H(l) 3.60"], "structure_Å": "Mo1 0.00 0.00 2.30; C2 1.19 -0.66 4.21; H3 2.12 -1.20 4.09; C4 1.04 0.76 4.26; H5 1.85 1.48 4.20; C6 -0.35 1.05 4.37; H7 -0.80 2.04 4.41; C8 -1.06 -0.19 4.40; H9 -2.15 -0.30 4.46; C10 -0.11 -1.24 4.30; H11 -0.33 -2.31 4.24; C12 1.63 0.71 1.36; O13 2.96 0.76 1.66; C14 -1.55 1.08 1.58; O15 -2.55 1.76 2.06; N16 -0.18 -1.70 1.25; O17 0.32 -3.06 1.59; Mo(s) -1.73 -0.72 0.03; Mo(s) 1.06 -0.80 -0.16; Mo(s) 0.10 1.83 0.02; Mo(s) 2.80 1.87 -0.16; Mo(s) 3.76 -0.67 -0.01; Mo(s) -2.72 1.91 -0.07; Mo(s) -0.85 -3.34 -0.12; Mo(s) 1.91 -3.37 0.00; H(l) -1.36 3.66 2.62; H(l) -4.79 2.77 2.41; H(l) -2.91 -2.12 2.50"}, "notes": ["So that value says nothing of the layer's effect, and isn't given."], "doubts": ["Some of these results are doubtful; see the notes after them."], "notes_on_the_results": {"doubts": ["In rev-vdW-DF2 1 of 4 starts of MoCp(CO)2(NO)* didn't stay as they were. The lowest of those became MoCpN(CO)2* + O*, 3.70 eV below the given state, which may be short-lived.", "On PET-MAD 10 of 56 starts of MoCp(CO)2(NO)* broke up, so it may split where it reaches the slab, as most of those starts put it in a ready hole in the layer. Its state is only the lowest that stayed whole."]}, "run_times": ["a search for a fragment's layers with the learned potential PET-MAD (190 atoms): 2,971 s on 16 vCPUs (AMD EPYC).", "anneals by molecular dynamics, and relaxations with a learned potential, and not DFT (130 atoms): 124 s on one shared H100.", "relaxations with a learned potential, and not DFT, 2 runs (130 to 147 atoms): 2 s each on one shared H100.", "rev-vdW-DF2 relaxation of a slab in our DFT code, 8 runs (130 to 147 atoms): 155 to 1,668 s each on 16 vCPUs (AMD EPYC, Intel Xeon).", "rev-vdW-DF2 single point on a slab in our DFT code, with a search for lower electronic states, 3 runs (130 atoms): 88 to 773 s each on 16 vCPUs (AMD EPYC, Intel Xeon).", "a search for a fragment's poses with the learned potential PET-MAD (117 atoms): 1,291 s on 16 vCPUs (AMD EPYC).", "a search for a fragment's poses among spectators with the learned potential PET-MAD (147 atoms): 2,170 s on 16 vCPUs (AMD EPYC).", "r²SCAN+rVV10 single point on a slab in our DFT code, with a search for lower electronic states, 4 runs (130 to 147 atoms): 260 to 785 s each on 16 vCPUs (AMD EPYC, Intel Xeon).", "optB88-vdW single point on a slab in our DFT code, with a search for lower electronic states, 4 runs (130 to 147 atoms): 120 to 302 s each on 16 vCPUs (AMD EPYC, Intel Xeon).", "RPBE single point on a slab in our DFT code, with a search for lower electronic states, 4 runs (130 to 147 atoms): 71 to 146 s each on 16 vCPUs (AMD EPYC, Intel Xeon).", "a run of our DFT code that needed more memory, 3 runs (130 to 147 atoms): 271 to 453 s each on 16 vCPUs (AMD EPYC, Intel Xeon).", "rev-vdW-DF2 single point on a slab in our DFT code, with a search for lower electronic states, 3 runs (130 to 147 atoms): 298 to 905 s each on 32 vCPUs (AMD EPYC, Intel Xeon).", "rev-vdW-DF2 force constants of an adsorbate by finite differences in our DFT code, 3 runs (147 atoms): 1,332 to 5,308 s each on 16 vCPUs (AMD EPYC, Intel Xeon).", "rev-vdW-DF2 relaxation with a molecule's height held in our DFT code, with the learned potential PET-MAD choosing the steps, 2 runs (147 atoms): 1,292 to 1,472 s each on 16 vCPUs (AMD EPYC, Intel Xeon)."]}